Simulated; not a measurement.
{"formula": "C12H6O4S2", "space_group": "P2_1/c", "property": "effective masses", "method": {"name": "r²SCAN+rVV10 without spin–orbit coupling or phonons, as the bare bands' conductivity masses, averaged over each edge's carriers at 300 K", "program": "The DFT code and BoltzTraP2 26.3.1"}, "notes": ["A carrier's mass is the harmonic mean over directions.", "The distance to the next band is the least at one k-point, among the states within 0.1 eV of the edge.", "Coordinates of k are in the reciprocal axes of the conventional cell.", "The remaining notes are on the crystal's structure and ground state.", "In a crystal of molecules, the gap in r²SCAN+rVV10 was typically 35 to 45% narrower than by G₀W₀ in our tests."], "caution": "Some of these results are doubtful; see the notes after them.", "structure": {"cell": {"a": 6.951, "b": 4.792, "c": 16.267, "beta": 110.62}, "sites": [["C", "4e", 0.0083, 0.087, 0.0369], ["C", "4e", 0.0399, 0.67, 0.835], ["C", "4e", 0.1266, 0.0765, 0.6476], ["C", "4e", 0.1547, 0.2137, 0.5757], ["C", "4e", 0.4125, 0.6887, 0.1626], ["C", "4e", 0.4394, 0.5579, 0.0954], ["H", "4e", 0.097, 0.6012, 0.7847], ["H", "4e", 0.4371, 0.1079, 0.4276], ["H", "4e", 0.5127, 0.646, 0.6982], ["O", "4e", 0.2555, 0.6313, 0.1939], ["O", "4e", 0.3127, 0.1514, 0.5472], ["S", "4e", 0.1652, 0.5731, 0.4076]], "relaxed_in": "r²SCAN+rVV10", "starting_structure": "a measured one from the Crystallography Open Database"}, "values": {"electron_mass_mₑ": 1.5, "electron_masses_by_direction_mₑ": {"at 2° from c": 0.82, "along b": 1.4, "at 2° from the normal to the bc plane": 29}, "electron_density_of_states_mass_mₑ": 2.5, "effective_density_of_conduction_states_at_300_K_per_cm3": 1e+20, "conduction_bottom_at": "Γ", "distance_to_the_next_conduction_band_eV": 0.11, "hole_mass_mₑ": 16, "hole_masses_by_direction_mₑ": {"along b": 10, "at 4° from a": 17, "at 4° from the normal to the ab plane": 34}, "hole_density_of_states_mass_mₑ": 19, "effective_density_of_valence_states_at_300_K_per_cm3": 2.1e+21, "valence_top_at": "near k = (0.23, 0.25, −0.48)", "distance_to_the_next_valence_band_eV": 0.0}, "ground_state": {"method": "r²SCAN+rVV10", "program": "dft", "energy_above_hull_meV_per_atom": 411, "magnetic_order": "none"}, "notes_on_the_results": {"notes": ["The remaining notes are on the crystal's structure and ground state.", "Its volume ends 6% smaller than in the measured structure from which it began. The calculation leaves out thermal and zero-point expansion."], "on_the_method": {"known_error": "We have no test on crystals of molecules or on bands as narrow as its holes', whose masses depend strongly on the functional, and whose real carriers often hop as small polarons."}}, "run_times": {"this_property": ["r²SCAN+rVV10 single point with band energies, 7 runs (48 atoms, 24 k-points): from 6 s (bands at 1 k-point) to 68 s (bands at 320 k-points) on 16 vCPUs, summing to 3.3 min.", "BoltzTraP2, band interpolation and Boltzmann transport (48 atoms, 8 bands, 658 irreducible k-points): 20 s on 4 vCPUs (AMD EPYC).", "Together these used 54 vCPU-minutes."]}}